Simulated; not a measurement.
{"formula": "Na2In2SiS6", "space_group": "Cc", "property": "relaxed structure and ground state", "method": {"name": "MS2", "program": "VASP 6.6.1", "in_general": "The crystal is relaxed with density functional theory in VASP, a plane-wave PAW code, using MS2, a meta-GGA functional, with spin. DFT starts from a learned potential's guess (PET-MAD or PET-OMat) where that lies near the starting structure, and from the starting structure too where the guess goes far. A few collinear magnetic orders are tried wherever a moment survives, and the relaxation keeps the starting symmetry unless such an order lowers it. All this is at 0 K, for perfectly ordered crystals, without zero-point energy, spin–orbit coupling, a Hubbard U or long-range dispersion forces. VASP gives the energies, forces and stresses, and our own optimiser moves the atoms and the cell, with the stress corrected for the finite cutoff. In our tests, runs on one structure settled in states up to 0.17 eV per atom apart, and volumes were up to 8% too small."}, "values": {"volume_Å3_per_atom": 25.17, "density_g_per_cm3": 2.97, "formation_energy_eV_per_atom": -0.918, "band_gap_eV": 2.79, "least_direct_gap_eV": 2.79, "magnetic_order": "none"}, "structure": {"cell": {"a": 12.002, "b": 7.896, "c": 12.295, "beta": 108.09}, "sites": [["Na", "4a", 0, 0.0721, 0], ["Na", "4a", 0.2191, 0.2935, 0.6825], ["In", "4a", 0.0415, 0.4103, 0.3186], ["In", "4a", 0.3607, 0.0508, 0.0177], ["Si", "4a", 0.2964, 0.2151, 0.2602], ["S", "4a", 0.0231, 0.2783, 0.4924], ["S", "4a", 0.2234, 0.0043, 0.3202], ["S", "4a", 0.223, 0.2326, 0.0804], ["S", "4a", 0.2548, 0.4405, 0.3367], ["S", "4a", 0.42, 0.2071, 0.6344], ["S", "4a", 0.4824, 0.2168, 0.309]], "relaxed_in": "MS2", "starting_structure": "a measured one from the Crystallography Open Database", "before_relaxation": {"space_group": "Cc", "cell": {"a": 11.983, "b": 7.786, "c": 12.126, "beta": 108.15}, "sites": [["Na", "4a", 0, 0.0696, 0], ["Na", "4a", 0.2175, 0.3169, 0.661], ["In", "4a", 0.0348, 0.4168, 0.3085], ["In", "4a", 0.3516, 0.0585, 0.0054], ["Si", "4a", 0.2909, 0.22, 0.2539], ["S", "4a", 0.0159, 0.2791, 0.4813], ["S", "4a", 0.216, 0.0031, 0.3085], ["S", "4a", 0.2194, 0.2454, 0.0715], ["S", "4a", 0.2478, 0.4441, 0.3333], ["S", "4a", 0.4147, 0.1982, 0.623], ["S", "4a", 0.4765, 0.2237, 0.3024]]}}, "measured": ["Measured at an unlisted temperature: a = 11.983 Å, b = 7.786 Å, c = 12.126 Å and β = 108.15° (Yohannan and Vidyasagar, Journal of Solid State Chemistry, 2016; COD 1561502). The relaxed volume is 3.0% larger. In the measured cell, the relaxed fractional coordinates put every atom within 0.25 Å of its measured place."], "notes_on_the_results": {"notes": ["Relaxed Na₂In₂SiS₆: space group Cc, 22 atoms in the primitive cell, 25.17 Å³ per atom, 2.97 g/cm³", "Neighbours: Na1 has 5 S at 2.77 to 3.00 Å [distorted NaS₅ trigonal bipyramid]. Na2 has 4 S at 2.74 to 2.89 Å [NaS₄ tetrahedron, angles 94 to 122°]. In1 and In2 have 4 S at 2.45 to 2.51 Å [InS₄ tetrahedron, angles 96 to 117°]. Si has 4 S (1 at 2.11, 2 at 2.12 and 1 at 2.14 Å) [SiS₄ tetrahedron, angles 104 to 115°]. S1 and S5 have 2 In at 2.45 to 2.47 Å (100 to 102° apart) and 2 Na at 2.74 to 2.79 Å. S2, S3 and S6 have 1 Si at 2.11 to 2.12 Å, 1 In at 2.49 to 2.51 Å (Si–S–In 101 to 105°) and 1 Na at 2.83 to 2.89 Å. S4 has 1 Si at 2.14 Å, 1 In at 2.51 Å and 2 Na at 2.77 and 3.00 Å. The shortest In–Si distance is 3.55 Å, Na–Si 3.61 Å, In–In 3.75 Å and Na–In 3.88 Å.", "DFT ends in this structure both from the starting structure and from a learned potential's guess.", "Formation energy: −0.918 eV per atom, from bcc Na (space group Im-3m), tetragonal In (space group I4/mmm), Si (space group Fd-3m) and orthorhombic S₈ (space group Fddd).", "Magnetism: no moments survive from a start with parallel spins.", "Band gap (MS2): 2.79 eV, direct, at Γ."]}, "run_times": {"this_calculation": ["The learned potential PET-MAD, first guess at the structure, which DFT may not use (22 atoms): 13 s on 4 vCPUs (AMD EPYC).", "VASP, MS2 single point, 3 runs (22 atoms): from 3.2 min (15 k-points, spin-polarised, light settings) to 8.8 min (48 k-points) on 16 vCPUs, summing to 15 min.", "The learned potential PET-OMat, finite-difference Hessian to precondition DFT's relaxation, 2 runs (22 atoms): 13 to 16 s each on 4 vCPUs (AMD EPYC).", "VASP, MS2 relaxation, 2 runs (22 atoms): 10 min (15 k-points, 4 steps) and 13 min (9 k-points, 6 steps) on 16 vCPUs (AMD EPYC).", "VASP, MS2 single point with band energies (22 atoms, 24 k-points, bands at 63 k-points): 30 min on 16 vCPUs (AMD EPYC).", "Together these used 18 vCPU-hours."]}}